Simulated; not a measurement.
{"formula": "GdTaO4", "space_group": "P2/c", "property": "vacancy", "of": {"defect": "O vacancy", "site": ["O", "4g", 0.2713, 0.437, 0.9921], "charge": 0}, "method": {"name": "r²SCAN supercell, relaxed in a fixed cell", "program": "dft", "known_error": "In 25 pure metals the vacancy's energy was 0.3 eV from the measured one on average and up to 1.1 eV off, and O's in twelve oxides 0.8 eV and up to 1.9; no alloy or metallic compound was checked, and of magnetic compounds only two oxides, whose O vacancies were 0.3 and 0.9 eV too high."}, "notes": ["It is in an antiferromagnetic supercell of 96 atoms that repeats every 11.0 Å.", "In the compound the chemical potential of O is at most its element's, and wherever it is lower, the vacancy costs less by as much.", "Only the neutral defect was calculated, though in a crystal with a gap a charged one may cost less.", "An element's sites are numbered in the order in which the structure lists them.", "The values leave out spin–orbit coupling.", "The remaining notes are on the crystal's structure and ground state.", "In a wide-gap oxide of Ti, V, Nb, Ta, Mo or W, the gap in r²SCAN is typically 0 to 15% below the measured edge of absorption, by our tests.", "r²SCAN can choose the wrong magnetic order, or give one to a crystal that really has none."], "structure": {"cell": {"a": 5.167, "b": 5.515, "c": 5.356, "beta": 96.67}, "sites": [["Gd", "2e", 0, 0.2342, 0.25], ["Ta", "2f", 0.5, 0.6913, 0.25], ["O", "4g", 0.2535, 0.0877, 0.604], ["O", "4g", 0.2713, 0.437, 0.9921]], "relaxed_in": "r²SCAN", "starting_structure": "a calculated one from the Materials Project"}, "values": {"formation_energy_with_its_atom_put_in_its_element_eV": 6.32, "the_same_with_no_atom_moved_eV": 6.42, "element_as": "O₂ molecules", "change_of_net_moment_muB": 0.0}, "ground_state": {"method": "r²SCAN", "program": "dft", "energy_above_hull_meV_per_atom": 0, "magnetic_order": "antiferromagnetic"}, "notes_on_the_results": {"notes": ["Of the sites that DFT relaxed, the cheapest is O2.", "Relaxing moves the nearest atoms: 2 Ta by 0.03 Å inwards on average; 1 Gd by 0.01 Å outwards.", "The crystal's gap in r²SCAN is 4.51 eV, and the vacancy leaves 2.0 electrons in it, about 2.6 eV above the valence band. Its empty levels lie down to about 0.1 eV under the conduction band.", "A learned potential (PET-OMat) gave DFT its first guesses, and found no other low minimum by pushing the atoms around this vacancy. Also relaxed: O1, 0.54 eV higher (its largest move is O's 0.21 Å and its highest filled level lies about 2.9 eV above the valence band)."]}, "run_times": {"this_property": ["The learned potential PET-OMat, relaxations of a supercell with a vacancy (95 atoms, 2 defect positions): 2.9 min on 16 vCPUs (AMD EPYC).", "r²SCAN relaxation in a fixed cell, 3 runs (9 k-points, spin-polarised): from 2.2 min (96 atoms, 5 steps) to 7.9 min (95 atoms, 15 steps) on 16 vCPUs (AMD EPYC), summing to 15 min.", "r²SCAN single point, 2 runs (12 atoms, spin-polarised): 23 s (72 k-points) and 29 s (128 k-points) on 4 vCPUs (AMD EPYC).", "r²SCAN single point, 3 runs (95 atoms, spin-polarised): from 83 s to 2.5 min (both of those: 9 k-points) on 16 vCPUs (AMD EPYC), summing to 6.4 min.", "Together these used 6.4 vCPU-hours.", "Its runs, timed or not, include those on the perfect crystal, but not any shared ones behind its element's energy."]}}